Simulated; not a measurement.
{"formula": "CrNi15Ge4", "space_group": "P4/mmm", "property": "electric field gradients and quadrupole couplings", "method": {"name": "r²SCAN", "program": "our DFT code", "known_error": "In our tests on 74 crystals, none a known magnet or with a U, 83 quadrupole couplings lay typically 10% from the measured ones, but small ones can be far off, and in four salts with nearly degenerate d orbitals Fe's Mössbauer splittings were mostly 1.6 to 3 times too large."}, "notes": ["The gradients are for atoms at rest. Vzz is the tensor's principal value of largest size. A coupling is the size of eQVzz/h, for the isotope's tabulated quadrupole moment Q (Stone, IAEA, INDC(NDS)-0833, 2021). A site's number counts its element's sites in the structure's order.", "The gradients are those of the magnetic state, whose order, uneven filling of the orbitals or slight distortion can give a site a gradient or an asymmetry that the structure's symmetry forbids. Where it makes a site's atoms differ, the largest is given. An NQR line leaves out the hyperfine field of that order, which would split it.", "The remaining notes are on the crystal's structure and ground state.", "r²SCAN puts the magnetic metals Cr, Fe and Co too low in energy beside many of their compounds, so one that has been made can seem unstable, most of all where that element is among its competing phases.", "r²SCAN can give a metal moments that are too large, or that the real one lacks, and can choose the wrong order."], "caution": "Some of these results are doubtful; see the notes after them.", "structure": {"cell": {"a": 3.532, "c": 17.63}, "sites": [["Cr", "1a", 0, 0, 0], ["Ni", "1c", 0.5, 0.5, 0], ["Ni", "2e", 0, 0.5, 0.5], ["Ni", "2h", 0.5, 0.5, 0.1996], ["Ni", "2h", 0.5, 0.5, 0.3996], ["Ni", "4i", 0, 0.5, 0.0989], ["Ni", "4i", 0, 0.5, 0.2994], ["Ge", "2g", 0, 0, 0.1998], ["Ge", "2g", 0, 0, 0.4]], "relaxed_in": "r²SCAN", "starting_structure": "a calculated one from the Alexandria database"}, "values": {"sites": {"Cr": {"Vzz_1e21_V_per_m2": 1.87, "asymmetry": 0.0, "Vzz_axis": "along c", "isotope": "53Cr", "quadrupole_coupling_size_MHz": 6.78, "highest_NQR_line_MHz": 3.39}, "Ni1": {"Vzz_1e21_V_per_m2": -2.49, "asymmetry": 0.0, "isotope": "61Ni", "quadrupole_coupling_size_MHz": 9.76, "highest_NQR_line_MHz": 4.88}, "Ni2": {"Vzz_1e21_V_per_m2": -5.07, "asymmetry": 0.02, "isotope": "61Ni", "quadrupole_coupling_size_MHz": 19.8, "highest_NQR_line_MHz": 9.92}, "Ni3": {"Vzz_1e21_V_per_m2": -4.67, "asymmetry": 0.0, "isotope": "61Ni", "quadrupole_coupling_size_MHz": 18.3, "highest_NQR_line_MHz": 9.15}, "Ni4": {"Vzz_1e21_V_per_m2": -5.12, "asymmetry": 0.0, "isotope": "61Ni", "quadrupole_coupling_size_MHz": 20.1, "highest_NQR_line_MHz": 10.0}, "Ni5": {"Vzz_1e21_V_per_m2": -3.86, "asymmetry": 0.42, "isotope": "61Ni", "quadrupole_coupling_size_MHz": 15.1, "highest_NQR_line_MHz": 7.77}, "Ni6": {"Vzz_1e21_V_per_m2": -5.14, "asymmetry": 0.04, "isotope": "61Ni", "quadrupole_coupling_size_MHz": 20.1, "highest_NQR_line_MHz": 10.1}, "Ge1": {"Vzz_1e21_V_per_m2": 0.24, "asymmetry": 0.0, "isotope": "73Ge", "quadrupole_coupling_size_MHz": 1.16, "highest_NQR_line_MHz": 0.193}, "Ge2": {"Vzz_1e21_V_per_m2": 0.08, "asymmetry": 0.0, "isotope": "73Ge", "quadrupole_coupling_size_MHz": 0.381, "highest_NQR_line_MHz": 0.064}}}, "ground_state": {"method": "r²SCAN", "program": "our DFT code", "energy_above_hull_meV_per_atom": 11, "magnetic_order": "ferromagnetic", "kind_of_order_is_decided_in_this_method": false}, "notes_on_the_results": {"notes": ["By Löwdin's projections, Cr's d orbitals hold 5.10 electrons, and dxy + dx²−y² − (dxz + dyz)/2 − dz² is +0.11, with z along the axis of Vzz. These counts move charge from anions to cations, so they compare only between sites with like neighbours, and to about 0.03 electron. A positive imbalance makes Vzz more positive, but uneven p orbitals, which aren't counted, often outweigh it.", "The gradient at Ni1, Ni2, Ni3, Ni4, Ni5 and Ni6 is less sure than the known error says. In our repeats of gradients over 0.3 × 10²¹ V/m² that passed our other checks, our DFT code's and VASP's sizes differed by over a quarter at 17 of 48 sites of Ni and 12 of 44 of Ir, against 4% of all others.", "At Ni1, Ni2, Ni3, Ni4, Ni5, Ni6, Ge1 and Ge2, a coarser mesh of k-points may change the gradient by up to a quarter, or by 0.04 × 10²¹ V/m² where it is small.", "The remaining notes are on the crystal's structure and ground state.", "The magnetic order is undecided, since the lowest states are too close to rank with confidence."]}, "run_times": {"this_property": ["Our DFT code, r²SCAN single point with electric field gradients, 2 runs (20 atoms, spin-polarised): 4.5 min (392 k-points) and 7.0 min (900 k-points) on 16 vCPUs (Intel Xeon).", "Our DFT code, r²SCAN single point (20 atoms, 968 k-points, spin-polarised): 4.0 min on 32 vCPUs (Intel Xeon).", "Together these used 5.2 vCPU-hours."]}}